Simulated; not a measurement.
{"formula": "Tl4PbPu3O12", "space_group": "Im-3m", "property": "Bader charges", "method": {"name": "r²SCAN+U (U = 1 eV on Pu), with Bader's analysis of the density", "program": "our DFT code", "known_error": "In our tests on over 100 crystals, our DFT code's and VASP's mean charges of an element differed by 0.01 e in the median, and by about 0.3 e at most, in perchlorates, where our DFT code's match a calculation with all the electrons."}, "notes": ["Sites are numbered by element in the order of the structure's list, and are given only where an element's atoms differ by 0.05 e or more.", "A Bader charge is not an oxidation state: in a salt it's usually smaller, and in an alloy it also counts how the atoms share the space.", "Our own script averages the atoms' charges, and gives any maximum of the density on a bond between two like atoms of a non-metal or metalloid to those atoms.", "The values leave out spin–orbit coupling.", "The remaining notes are on the crystal's structure and ground state.", "With spin–orbit coupling a gap in r²SCAN+U is usually too narrow, so it needn't be nearer the real one than the gap without.", "r²SCAN+U can choose the wrong magnetic order, or give one to a crystal that really has none."], "caution": "The crystal's structure or ground state is in some doubt; see the notes after the results.", "structure": {"cell": {"a": 8.713}, "sites": [["Tl", "8c", 0.25, 0.25, 0.25], ["Pb", "2a", 0, 0, 0], ["Pu", "6b", 0, 0.5, 0.5], ["O", "12d", 0.25, 0, 0.5], ["O", "12e", 0.2816, 0, 0]], "relaxed_in": "r²SCAN+U (U = 1 eV on Pu)", "starting_structure": "a calculated one from the Alexandria database"}, "values": {"mean_charges_e": {"Tl": 0.78, "Pb": 1.53, "Pu": 2.69, "O": -1.06}, "charges_of_unlike_sites_e": {"O1": -1.11, "O2": -1.01}, "mean_basin_volumes_Å3": {"Tl": 25.9, "Pb": 19.5, "Pu": 13.8, "O": 13.8}}, "ground_state": {"method": "r²SCAN+U", "program": "our DFT code", "energy_above_hull_meV_per_atom": 178, "magnetic_order": "antiferromagnetic"}, "notes_on_the_results": {"notes": ["The remaining notes are on the crystal's structure and ground state.", "The ground state's moments on plutonium are the spins alone, without the orbital moments that spin–orbit coupling brings. The real moments on plutonium, and their order, may be quite different, or they may vanish.", "An order of the f orbitals shifts atoms by up to 0.09 Å, which is averaged out in the structure that is given.", "The ground state's band edges weren't searched for again with spin–orbit coupling, so its gap with that may be too wide."]}, "run_times": {"this_property": ["Our DFT code, r²SCAN+U single point with Bader charges (40 atoms, 80 k-points, spin-polarised): 9.2 min on 16 vCPUs (Intel Xeon)."]}}